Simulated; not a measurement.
{"formula": "Si3N4", "space_group": "Fd-3m", "property": "Seebeck coefficient against doping and temperature", "of": {"carriers": "electrons"}, "method": {"name": "Boltzmann equation at a constant relaxation time, on HSE06's bands with spin–orbit coupling, as our own script fitted them to its levels and r²SCAN's", "program": "The DFT code and BoltzTraP2 26.3.1"}, "notes": ["BoltzTraP2 interpolated the bands from 240 k-points that symmetry leaves distinct, and misses further points near the edges by about 2 meV.", "Each mass is that of one parabolic band with as many electrons and the same conductivity or Seebeck coefficient.", "While one sign of carrier conducts, the coefficient depends on how the relaxation time changes with energy, and not on its length. The second set of values has scattering in proportion to the density of states, which in doped crystals missed measurements by more, nearly always falling short, and sometimes had the wrong sign.", "The highest power factor is sought among the dopings of 10¹⁷ to 10²¹ per cm³ that give the coefficient the carriers' own sign, and leave the Fermi level within 0.5 eV of the gap.", "Doping only moves the Fermi level in the static crystal's bands, which is crude at 10²¹ per cm³. Phonon drag and polarons are left out, and whether the crystal can be so doped or so heated isn't calculated.", "The remaining notes are on the crystal's structure and ground state.", "The gap in r²SCAN is typically 20 to 30% too narrow, by our tests."], "caution": "Some of these results are doubtful; see the notes after them.", "values": {"net_doping_per_cm3": [1e+18, 1e+19, 1e+20, 1e+21], "seebeck_coefficient_microvolt_per_K": {"300 K": [-466, -272, -104, -26], "600 K": [-556, -360, -174, -51], "900 K": [-610, -412, -221, -75]}, "seebeck_coefficient_with_scattering_by_density_of_states_microvolt_per_K": {"300 K": [-406, -219, -74, -14], "600 K": [-505, -310, -133, -29], "900 K": [-559, -362, -176, -44]}, "conductivity_over_relaxation_time_1e18_per_ohm_m_s": {"300 K": [0.071, 0.71, 7.0, 63], "600 K": [0.07, 0.7, 6.9, 63], "900 K": [0.069, 0.69, 6.8, 63]}, "fermi_level_above_the_conduction_band_bottom_eV": {"300 K": [-0.07, 0.0, 0.1, 0.43], "600 K": [-0.2, -0.08, 0.07, 0.42], "900 K": [-0.35, -0.17, 0.03, 0.41]}, "conductivity_mass_in_electron_masses": {"300 K": [0.4, 0.4, 0.4, 0.44], "600 K": [0.4, 0.4, 0.41, 0.45], "900 K": [0.41, 0.41, 0.41, 0.45]}, "seebeck_mass_in_electron_masses": {"300 K": [0.81, 0.81, 0.82, 0.85], "600 K": [0.82, 0.82, 0.82, 0.86], "900 K": [0.82, 0.82, 0.83, 0.86]}, "highest_power_factor_over_relaxation_time_1e10_W_per_m_K2_s": {"300 K": 7.8, "600 K": 22, "900 K": 40}, "doping_at_that_power_factor_per_cm3": {"300 K": 6e+19, "600 K": 2e+20, "900 K": 3e+20}, "seebeck_coefficient_at_that_power_factor_microvolt_per_K": {"300 K": -133, "600 K": -134, "900 K": -132}, "gap_of_these_bands_eV": 4.75}, "structure": {"origin_choice": 2, "cell": {"a": 7.73}, "sites": [["Si", "8a", 0.125, 0.125, 0.125], ["Si", "16d", 0.5, 0.5, 0.5], ["N", "32e", 0.2574, 0.2574, 0.2574]], "relaxed_in": "r²SCAN", "starting_structure": "a calculated one from the Open Quantum Materials Database"}, "ground_state": {"method": "r²SCAN", "program": "dft", "energy_above_hull_meV_per_atom": 161, "magnetic_order": "none"}, "notes_on_the_results": {"notes": ["The bands are r²SCAN's, corrected by a fit to HSE06's own levels at 46 k-points. Near the edges the fit misses a point that is left out of it by about 1 meV, on average.", "The bands have a gap of 4.75 eV, against a gap of 4.02 eV in r²SCAN with spin–orbit coupling.", "Within 0.3 eV of their bottom, the conduction bands have minima at Γ (one valley, shared by 3 bands).", "The remaining notes are on the crystal's structure and ground state.", "The crystal lies 161 meV per atom above another structure of this formula, a measured one (COD 2102550) in space group P6_3/m."], "on_the_method": {"known_error": "In our only tests with gaps over 1 eV in r²SCAN, on three oxides and TiCoSb, whose gaps reach 2.2 eV, it fell short of all 14 measured coefficients, typically by a third."}}, "run_times": {"this_property": ["r²SCAN+SOC single point with band energies, 3 runs (14 atoms, 5×5×5 k-mesh): from 7 s (bands at 20 k-points) to 18 s (bands at 150 k-points) on 16 vCPUs (AMD EPYC), summing to 37 s.", "r²SCAN+SOC single point with band energies, 3 runs (14 atoms, 5×5×5 k-mesh): from 11 s (bands at 5 k-points) to 12 s (bands at 8 k-points) on 4 vCPUs (AMD EPYC), summing to 34 s.", "Gaussian-process model of a hybrid's correction to the bands, 3 runs: 1 to 2 s each on 4 vCPUs (AMD EPYC), summing to 5 s.", "HSE06+SOC single point with band energies, 2 runs (14 atoms, 4×4×4 k-mesh, light settings): 53 s (bands at 17 k-points) and 69 s (bands at 21 k-points) on 16 vCPUs (AMD EPYC).", "BoltzTraP2, band interpolation and Boltzmann transport (14 atoms, 11 bands, 240 irreducible k-points): 7 s on 4 vCPUs (AMD EPYC).", "BoltzTraP2, band interpolation and search for valleys (14 atoms, 11 bands, 240 irreducible k-points): 4 s on 4 vCPUs (AMD EPYC).", "Together these used 46 vCPU-minutes."]}}